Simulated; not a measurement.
{"formula": "Ca8MgRh2", "space_group": "C2/m", "property": "orbital make-up of the electronic states", "method": {"name": "r²SCAN, with Löwdin's projections of the states", "program": "our DFT code", "known_error": "In our tests on 61 crystals, our DFT code and VASP agreed within 0.05 eV on a centre and 1 point on a share nine times in ten, but another choice of orbitals often changes a share by 10 to 60% of itself, and typically moves a centre by 0.1 eV, or by 0.3 for an early metal's d and 0.7 for a metal's p."}, "notes": ["Our DFT code projects the states on free atoms' orbitals, made orthogonal by Löwdin's method, and our own script averages over energy, so counts and shares are approximate.", "A shell's centre is the mean energy of the middle 80% of its filled states, over all its element's atoms, and its marks are the means around their 10% and 90% points. Its count includes its share of the bonds, so a formally empty shell has one too.", "Energies are from the Fermi level, and states are counted down to −12 eV. A shell may have gaps between its marks, so its centre is a mean and needn't be a level. Weight in a distant band can pull a mark far out, and the centre too.", "Densities of states are of both spins, and are converged to about 5%, except beside narrow peaks and in dips. Those at the Fermi level are averaged over about 0.1 eV, so beside a steep edge they take in its tail.", "The rest of the states lies in shells that aren't named, such as most elements' outer s, or in no orbital, as between the atoms. Most metals' empty p shells aren't projected on, so their neighbours' counts and shares take in part of that weight.", "The empty d shell of Ca is projected on for the shares, and not for the counts.", "The d shell of Ca is wide enough to take in part of the neighbours' states, so its weight at the Fermi level can be too high."], "values": {"filled_shells": {"Rh 4d": {"electrons_per_atom": 9.1, "centre_eV": -1.84, "lower_mark_eV": -2.1, "upper_mark_eV": -1.5}}, "states_at_the_fermi_level_per_eV_per_atom": 0.65, "mean_states_per_eV_per_atom_in_ranges_from_the_fermi_level": {"−1.5 to 0 eV": 0.56, "−0.3 to 0 eV": 0.65, "0 to 0.3 eV": 0.72, "0 to 1.5 eV": 0.87}, "shares_at_the_fermi_level_percent": {"Ca 3d": 55, "Rh 4d": 6, "the rest": 39}, "states_at_the_fermi_level_per_eV_per_atom_of_its_element": {"Ca 3d": 0.49, "Rh 4d": 0.22}}, "structure": {"cell": {"a": 9.126, "b": 13.517, "c": 5.765, "beta": 102.1}, "sites": [["Ca", "4g", 0, 0.2542, 0], ["Ca", "4i", 0.3903, 0, 0.2172], ["Ca", "8j", 0.1958, 0.1371, 0.579], ["Mg", "2a", 0, 0, 0], ["Rh", "4h", 0, 0.3164, 0.5]], "relaxed_in": "r²SCAN", "starting_structure": "a calculated one from the Alexandria database"}, "ground_state": {"method": "r²SCAN", "program": "our DFT code", "energy_above_hull_meV_per_atom": 48, "magnetic_order": "none"}, "notes_on_the_results": {"notes": ["Within 1.5 eV of the Fermi level the density of states, per eV and atom and averaged over about 0.1 eV, is highest (1.25) at the upper end of that range. Within 1.5 eV of the Fermi level it is lowest (0.39) at −0.75 eV."]}, "run_times": {"this_property": ["Our DFT code, r²SCAN single point with density of states, 2 runs (11 atoms, 175 k-points, 972-point k-mesh for the density of states): 45 to 60 s each on 16 vCPUs (AMD EPYC).", "Of these, the runs added for the analysis of the shells (methods run: r²SCAN) used 12 vCPU-minutes.", "Of these, the runs added for the analysis of the Fermi level (methods run: r²SCAN) used 16 vCPU-minutes.", "A calculation may also rest on runs that weren't added for it."]}}